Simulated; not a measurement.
{"formula": "Sr2Pd4CuP3", "space_group": "P-4m2", "property": "plasma frequency and Fermi velocity", "method": {"name": "r²SCAN", "program": "The DFT code and BoltzTraP2 26.3.1", "known_error": "In our tests on 28 metals, its plasma frequencies missed the measured ones by 13% in the median and were mostly too high, most of all in the magnets Fe and FeSn, at 1.7 and 2.6 times the measured."}, "notes": ["BoltzTraP2 interpolated the bands from 288 irreducible k-points. The sums over the Fermi surface are at 300 K, without spin–orbit coupling. The plasma frequency is Drude's, unscreened. All electrons are taken to have one mean free path λ, which isn't calculated. Correlations that make electrons heavier are left out."], "values": {"plasma_frequency_eV": 4.16, "rms_fermi_velocity_1e5_m_per_s": 4.95, "resistivity_times_mean_free_path_1e-16_ohm_m2": 14.8, "lowest_plasma_frequency_eV": 3.38, "highest_plasma_frequency_eV": 4.5, "resistivity_times_mean_free_path_along_best_axis_1e-16_ohm_m2": 12.5, "resistivity_times_mean_free_path_along_worst_axis_1e-16_ohm_m2": 23.2}, "structure": {"cell": {"a": 4.294, "c": 9.749}, "sites": [["Sr", "2g", 0, 0.5, 0.2544], ["Pd", "1a", 0, 0, 0], ["Pd", "1b", 0.5, 0.5, 0], ["Pd", "2g", 0, 0.5, 0.6243], ["Cu", "1c", 0.5, 0.5, 0.5], ["P", "1d", 0, 0, 0.5], ["P", "2g", 0, 0.5, 0.8704]], "relaxed_in": "r²SCAN", "starting_structure": "a calculated one from the Alexandria database"}, "ground_state": {"method": "r²SCAN", "program": "dft", "energy_above_hull_meV_per_atom": 90, "magnetic_order": "none"}, "notes_on_the_results": {"notes": ["The plasma frequency is 4.50 eV in the ab plane and 3.38 along c, with a root mean square of 4.16. On their own k-mesh, these sums have 0.49 states per eV and atom at the Fermi level.", "The resistivity times λ is 12.5 × 10⁻¹⁶ Ω m² in the ab plane and 23.2 along c, with a harmonic mean of 14.8."]}, "run_times": {"this_property": ["r²SCAN single point with band energies (10 atoms, 256 k-points, bands at 50 k-points): 42 s on 4 vCPUs (Intel Xeon).", "r²SCAN single point with band energies, 4 runs (10 atoms, 256 k-points): from 13 s (bands at 126 k-points) to 33 s (bands at 320 k-points) on 16 vCPUs, summing to 99 s.", "BoltzTraP2, band interpolation and Boltzmann transport, 3 runs (10 atoms, 6 bands): from 5 s (50 irreducible k-points) to 7 s (288 irreducible k-points) on 4 vCPUs (AMD EPYC), summing to 18 s.", "Together these used 30 vCPU-minutes."]}}